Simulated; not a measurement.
{"formula": "Cu2MnAl", "space_group": "Fm-3m", "property": "dilute substitutional solute", "of": {"solute": "Ru"}, "method": {"name": "r²SCAN supercell, relaxed in a fixed cell and corrected for its strain", "program": "dft", "known_error": "In pure non-magnetic metals, plain r²SCAN missed 22 measured heats of solution by 0.13 eV on average and up to 0.5, 32 changes of volume by 0.6 Å³ and up to 3.8, with transition metals' the worst, and 18 bindings with a vacancy by 0.07 eV and up to 0.2, and all three heats at saturation were 0.3 to 0.7 eV too high; no compound was checked; no magnet was checked in this functional."}, "notes": ["One atom of Ru took the place of one of Cu or Mn or Al in a ferromagnetic supercell of 64 atoms that repeats every 10.2 Å, and the atoms were relaxed in the fixed cell. Each of three unlike sites was calculated.", "The remaining notes are on the crystal's structure and ground state.", "r²SCAN can give a metal moments that are too large, or that the real one lacks, and can choose the wrong order."], "structure": {"cell": {"a": 5.907}, "sites": [["Cu", "8c", 0.25, 0.25, 0.25], ["Mn", "4a", 0, 0, 0], ["Al", "4b", 0.5, 0.5, 0.5]], "relaxed_in": "r²SCAN", "starting_structure": "a measured one from the Crystallography Open Database"}, "values": {"replaces": "Cu", "heat_of_solution_from_its_element_eV": -0.51, "chemical_potential_of_the_replaced_atom_for_that_heat_from_its_element_eV": -0.13, "heat_of_solution_at_saturation_eV": 0.75, "change_of_volume_Å3_per_solute_atom": 2.6, "solute_moment_μB": 0.4}, "ground_state": {"method": "r²SCAN", "program": "dft", "energy_above_hull_meV_per_atom": 0, "magnetic_order": "ferromagnetic"}, "notes_on_the_results": {"notes": ["Its heat of solution on Cu is −0.51 eV, counted from hcp Ru (space group P6_3/mmc), so dissolving it gives off heat. That is for the growth of the host that favours the solute most, with a chemical potential, counted from the element at 0 K, of −0.13 eV for Cu, in equilibrium with solid MnAl from the Materials Project. The heat would be 0.48 eV on Mn and 1.07 eV on Al, in the growth that favours each. So those differences needn't be site preferences. The Ru prefers the site of Cu to that of Mn by 1.00 eV where the host is grown poorest in Cu or Mn, and the site of Cu to that of Mn by 0.97 eV where it is poorest in Al. At saturation the heat on Cu is 0.75 eV, with chemical potentials, counted from the elements at 0 K, of −1.22 eV for Ru and −0.09 eV for Cu, in equilibrium with solid Cu₉Al₄ from the Materials Project, solid Mn₂Cu₃Al from the Materials Project and solid RuAl₂ from the Materials Project. The higher the heat at saturation, the less dissolves.", "With the Ru on Cu, relaxing moves the nearest atoms: 4 Mn by 0.06 Å outwards; 4 Al by 0.02 Å inwards; 6 Cu by 0.04 Å inwards. The Ru stays on the site, and as nearest neighbours has 4 Al at 2.54 Å, 4 Mn at 2.62 Å and 6 Cu at 2.91 Å. By the cell's stress and the host's bulk modulus, each atom of Ru would swell the crystal by 2.6 Å³, or 20% of a mean atom's volume. The Ru has a moment of 0.41 μB, along the host's. It changes the crystal's net moment by +0.78 μB.", "On Mn the Ru would change the volume by +0.3 Å³, has a moment of 0.67 μB along the host's, and has 8 Cu at 2.64 Å and 6 Al at 2.86 Å. On Al it would change the volume by +0.8 Å³, has a moment of 0.40 μB along the host's, and has 8 Cu at 2.64 Å and 6 Mn at 2.83 Å.", "No site between the atoms was calculated. Each cell was relaxed again after the Ru had been pushed 0.3 Å off its place, so that no symmetry could hold it. That gained no more than 0.02 eV. A lower form may still have been missed. Zero-point motion and the entropy of vibrations are left out."]}, "run_times": {"this_property": ["Choice of a supercell: 3 s on 16 vCPUs (AMD EPYC).", "r²SCAN single point, 3 runs (4 atoms, 3,456 k-points, spin-polarised): 12 to 14 s each on 4 vCPUs (AMD EPYC), summing to 38 s.", "r²SCAN single point, 9 runs (64 atoms, spin-polarised): from 23 s (3×3×3 k-mesh) to 2.3 min (6×6×6 k-mesh) on 16 vCPUs (AMD EPYC), summing to 9.0 min.", "r²SCAN relaxation in a fixed cell, 9 runs (64 atoms, 3×3×3 k-mesh, spin-polarised): from 29 s (4 steps) to 15 min (5 steps) on 16 vCPUs, summing to 27 min.", "Together these used 9.8 vCPU-hours.", "Its runs, timed or not, include those on the perfect crystal, but not any shared ones behind its elements' energies and its competing phases."]}}